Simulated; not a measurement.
{"property": "binding of a point defect to a dislocation", "host": "InP", "host_structure": "zinc-blende", "dislocation": "perfect screw dislocation", "burgers_vector": "1/2⟨110⟩, 4.18 Å long", "line": "⟨110⟩", "form": "glide set, reconstructed with a double period, which in r²SCAN lies 0.01 eV/Å above the lowest form found", "defect": "P in place of In", "series": ["Substitutes for In, and its vacancy, at the perfect screw dislocation (glide set) in InP, by defect", "P in place of In at the dislocations of InP, by dislocation"], "definition": "The defect's energy in the perfect crystal less that at its best place found at the core, each over the same cell without it, so that a positive value means attraction. The defect is defined by the atoms added and removed, and may take any shape. The main value has the Fermi level at the middle of each method's own gap, and on each side the charge that HSE06 makes stable there, among those found. The cores' own bands keep their filling.", "cell": "A periodic cell of 576 atoms, 16.7 Å long along the line, has two straight dislocations of opposite sign. Each lies 20 Å from the nearest other, and the cell was strained to cancel its mean stress, except along the line. They were begun undissociated, and the cell is too small for widely split partials. One dislocation takes the defect.", "method": "Plane-wave PAW DFT in our DFT code, at 0 K, with no vibrations or spin–orbit coupling. Every run has a cutoff of 330 eV (the middle of its fade, and below the program's default for many elements) and Gaussian smearing of 0.01 eV. r²SCAN relaxed the structures, at its own lattice. The values in HSE06 and a dielectric-dependent r²SCAN hybrid (10.3% exact exchange, which is 1/ε∞ in r²SCAN) are single points on those. Each supercell's energy follows our DFT code's search for lower electronic states, magnetic ones included. The reference is a perfect supercell of 576 atoms with the same length along the line. Forces are under 0.02 eV/Å, at the k-point (¼, ¼, ¼). Charged cells have Kumagai and Oba's correction, with r²SCAN's static permittivity (a mean of 12.7), and the two cells are aligned by the potential at the atoms farthest from the cores. A charge counts only where our own test finds its carriers bound to the defect, and not spread through the cell or along a core. A carrier that only a hybrid's own relaxation would trap is missed.", "search": "At the core the learned potential PET-MAD made 64 relaxations, from unlike sites and from random leaps. At each charge of the main search another learned potential relaxed 44 starts. DFT relaxed 27 structures: the lowest of those and some sites picked for their strain or bonding, and at other charges its own lowest and some with a bond opened. The perfect crystal was searched likewise, with 12 in DFT.", "known_errors": "This kind of calculation missed its small check against measurements. In Si, r²SCAN binds neutral O 44% and neutral B 90% more strongly than measured, and neutral Au 53% more weakly, though measurements average over sites. A weaker check of sites, mostly against images of nitride alloys, passed with 9 of 10: in eight cases in GaN, AlN and diamond (four from one experiment) r²SCAN puts the solute on the observed side of the core, as its size alone would, and in GaN it picks the dislocation that gathers more Al, but not the one that gathers more Mg. Binding energies in other hosts, and the charge levels, are unchecked. In 15 repeats, a cell with 1.8 times the atoms changed r²SCAN's binding by 0.025 eV (3%) on average, and by up to 0.08 eV (20%) for a charged dopant in GaAs. In 5, a longer line changed it by 0.016 eV (1%) on average. In 29 random cases, two searches from different seeds, one twice as wide and neither with exchanges of atoms, gave main values within 0.05 eV in 25. For a vacancy and an interstitial in SiC they differed by 0.6 and 0.7 eV (19 and 66%). In 6 cases the energy at some charge differed by over 0.1 eV, so the other charges and the levels are less sure. On 67 bindings in 14 semiconductors, r²SCAN in VASP differed by 0.024 eV (2%) on average, and at most by 0.18 eV (43%), for Cu in InP. That leaves out five in which VASP ended in another spin state, and those in which it gave no value. In 58 tests of r²SCAN, PBEsol and RPBE on small cells, these settings gave forces within 0.5% of those at 600 eV with the default cores.", "charge": {"at_the_core": 2, "in_the_perfect_crystal": 2}, "binding_energy_eV": {"r²SCAN": 1.4, "HSE06": 1.49, "dielectric-dependent r²SCAN hybrid": 1.49}, "agreement": "All find attraction. They span 0.09 eV, or 6% of their mean size.", "by_charge": {"+2": {"r²SCAN at the core": "3 P at 2.22–2.25 Å, 0.0 μB", "r²SCAN in the perfect crystal": "4 P at 2.25–2.26 Å, 0.0 μB", "binding_eV": {"r²SCAN": 1.4, "HSE06": 1.49}}, "+1": {"r²SCAN at the core": "3 P at 2.21–2.27 Å, 1.0 μB", "r²SCAN in the perfect crystal": "4 P at 2.34–2.37 Å, 1.0 μB", "binding_eV": {"r²SCAN": 1.31}}, "0": {"r²SCAN at the core": "3 P at 2.21–2.26 Å, 0.0 μB", "r²SCAN in the perfect crystal": "3 P at 2.25 Å, 0.0 μB", "binding_eV": {"r²SCAN": 1.89, "HSE06": 1.92}}, "−1": {"r²SCAN at the core": "3 P at 2.21–2.26 Å, 1.0 μB, but not stable while the clean core is neutral, so the core itself may hold these carriers", "r²SCAN in the perfect crystal": "not calculated"}, "−2": {"r²SCAN at the core": "2 P + 1 In at 2.19–2.61 Å, 0.0 μB, but not stable while the clean core is neutral, so the core itself may hold these carriers", "r²SCAN in the perfect crystal": "leaves electrons in a band"}}, "charge_levels": {"about": "Transitions between the charges that count, in eV above the perfect crystal's valence edge, so with no shallow, hydrogen-like ones. HSE06 has only the charges that r²SCAN makes stable, or nearly so, in or near its gap, at the core or in the crystal. The core's are given only within the window in which the clean core stays neutral, as judged by the clean array's bands and by opening a bond to trap two carriers.", "r²SCAN": {"crystal's_gap": 1.03, "in_the_perfect_crystal": {"+2/+1": 0.7, "+1/0": 0.82}, "window": [0.25, 0.93], "at_the_core": {"+2/0": 0.52}, "binding_eV_with_the_Fermi_level_at_the_window's_ends": [1.4, 1.89]}, "HSE06": {"crystal's_gap": 1.36, "in_the_perfect_crystal": {"+2/+1": 1.0, "+1/0": 1.05}, "window": [0.55, 1.25], "at_the_core": {"+2/0": 0.81}, "binding_eV_with_the_Fermi_level_at_the_window's_ends": [1.49, 1.92]}}, "by_place": {"about": "r²SCAN's binding at each unlike place that it relaxed, with the charge 0 there and in the perfect crystal.", "columns": ["x from the core's middle (Å)", "y", "the clean site's volume (% over the crystal's)", "nearest atoms", "binding (eV)"], "rows": [[-1.4, 1.0, 11.0, "3 P at 2.21–2.26 Å", 1.89], [-1.4, 1.0, 10.8, "3 P at 2.20–2.29 Å", 1.52], [-1.4, 0.9, 11.0, "3 P at 2.20–2.28 Å", 1.51], [-1.2, 0.0, 10.8, "2 P at 2.16–2.23 Å", 1.51], [-4.9, 1.1, -2.7, "3 P at 2.23–2.28 Å", 0.93], [10.1, -9.4, 0.1, "4 P at 2.31–2.82 Å", -0.01, "between the dislocations"]]}, "structures_in_r²SCAN": {"about": "Of the main states. Atoms are given in Å from the guest, with z along the line, and at the core y normal to {111}. The crystal's nearest neighbours are 2.56 Å apart. A Löwdin charge depends on its basis, and suits only a comparison of the two places.", "clean_core": {"period_ang": 8.35, "in_8.35_ang_of_line": {"rings_of_3_4_5_or_7_atoms": {"5": 4, "7": 8}, "atoms_without_their_four_usual_neighbours": {"In bonded to 1 In and 3 P": 2, "P bonded to 3 In and 1 P": 2}}, "shortest_and_longest_bonds_ang": {"In–P": [2.52, 2.69], "P–P": [2.26, 2.26], "In–In": [2.95, 2.95]}, "least_and_greatest_bond_angle_deg": [90, 128]}, "at_the_core": {"ang_from_the_core's_middle": 1.6, "clean_site's_Voronoi_volume_percent_over_the_crystal's": 10.8, "clean_site's_neighbours": {"In": 1, "P": 3}, "electron's_potential_energy_at_the_clean_site_over_the_far_atoms'_eV": 0.17, "nearest_atoms": "3 P at 2.22–2.25 Å", "ang_off_its_site": 0.37, "host_atoms_that_moved_over_0.3_bonds": 1, "Lowdin_charge_e": 0.14, "moment_added_to_the_cell_muB": 0.0, "charge_correction_eV": 0.22, "atoms": ["P 0.00 0.00 0.00", "P 1.49 -1.08 -1.24", "P -0.01 2.15 -0.64", "P -2.07 -0.87 -0.01", "In -1.23 3.22 1.44", "In 3.83 -0.22 0.03", "In 1.46 -3.68 -0.71", "P 1.56 -1.20 -3.52", "In -3.48 -0.11 2.08", "In -3.45 -0.07 -2.13", "In -2.06 -3.50 0.70", "In 2.46 3.10 -1.20", "In -0.20 0.15 4.23", "P 0.05 2.51 3.54", "In -1.21 3.20 -2.74", "P 3.70 2.25 0.81"]}, "in_the_perfect_crystal": {"nearest_atoms": "4 P at 2.25–2.26 Å", "ang_off_its_site": 0.0, "host_atoms_that_moved_over_0.3_bonds": 0, "Lowdin_charge_e": 0.51, "moment_added_to_the_cell_muB": 0.0, "charge_correction_eV": 0.22, "atoms": ["P 0.00 0.00 0.00", "P 0.00 2.25 0.00", "P -2.13 -0.75 0.00", "P 1.06 -0.75 -1.85", "P 1.06 -0.75 1.85", "In -1.22 3.34 -2.11", "In -3.56 0.04 -2.11", "In 3.61 0.04 -2.03", "In 3.61 0.04 2.03", "In 2.44 3.34 0.00", "In -3.56 0.04 2.12", "In 1.17 -3.42 2.03", "In -1.22 3.34 2.12", "In 1.17 -3.42 -2.02", "In -2.34 -3.42 0.00", "In -0.05 0.04 -4.15", "In -0.05 0.04 4.16"]}}, "run_times": ["r²SCAN relaxation of the host alone in the dipole's cell, with a search for lower electronic states, in our DFT code (576 atoms): 54 s on one H200.", "a search of a defect's sites and shapes, with the learned potential PET-MAD, 2 runs (576 atoms): 280 to 488 s each on 16 vCPUs (AMD EPYC, AMD EPYC 9755).", "r²SCAN relaxation of the defect in the dipole's cell, with a search for lower electronic states, in our DFT code, 27 runs (576 atoms): 50 to 195 s each on one H100.", "relaxations with a learned potential, and not DFT, 9 runs (576 atoms): 4 to 12 s each on one shared H100.", "r²SCAN relaxation of the host after the guest has left, in the dipole's cell, with a search for lower electronic states, in our DFT code, 8 runs (576 atoms): 53 to 68 s each on one H100.", "HSE06 single point of the defect in the dipole's cell, with a search for lower electronic states, in our DFT code, 4 runs (576 atoms): 118 to 129 s each on one H100.", "HSE06 single point of the host alone in the dipole's cell, with a search for lower electronic states, in our DFT code (576 atoms): 109 s on one H200.", "r²SCAN relaxation of carriers that the clean core traps, in the dipole's cell, with a search for lower electronic states, in our DFT code, 3 runs (576 atoms): 59 to 450 s each on one H200.", "r²SCAN relaxation of carriers that the clean core traps, in the dipole's cell, with a search for lower electronic states, in our DFT code (576 atoms): 65 s on one H100.", "HSE06 single point of carriers that the clean core traps, in the dipole's cell, with a search for lower electronic states, in our DFT code, 2 runs (576 atoms): 107 to 114 s each on one H200.", "dielectric-dependent r²SCAN hybrid single point of the defect in the dipole's cell, with a search for lower electronic states, in our DFT code (576 atoms): 158 s on one H100.", "dielectric-dependent r²SCAN hybrid single point of the host alone in the dipole's cell, with a search for lower electronic states, in our DFT code (576 atoms): 151 s on one H100.", "r²SCAN relaxation of the host alone in the perfect supercell, with a search for lower electronic states, in our DFT code (576 atoms): 46 s on one H100.", "r²SCAN relaxation of the defect in the perfect supercell, with a search for lower electronic states, in our DFT code, 12 runs (576 atoms): 49 to 137 s each on one H100.", "HSE06 single point of the defect in the perfect supercell, with a search for lower electronic states, in our DFT code, 3 runs (576 atoms): 130 to 138 s each on one H100.", "HSE06 single point of the host alone in the perfect supercell, with a search for lower electronic states, in our DFT code (576 atoms): 111 s on one H200.", "dielectric-dependent r²SCAN hybrid single point of the defect in the perfect supercell, with a search for lower electronic states, in our DFT code (576 atoms): 163 s on one H100.", "dielectric-dependent r²SCAN hybrid single point of the host alone in the perfect supercell, with a search for lower electronic states, in our DFT code (576 atoms): 148 s on one H200."]}